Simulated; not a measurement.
{"subject": "Diffusion of one W adatom on Ag(111)", "series": ["Adatoms on Ag(111), in which the adatom changes", "W adatoms on metals' close-packed faces, in which the substrate's metal changes"], "substrate": "The cell has Ag₆₄ and one adatom, in 11.53 × 11.53 Å at 60°, and is 22.6 Å high. It was cut from the fcc crystal (a = 4.077 Å in r²SCAN+rVV10), with close-packed rows along x, and its lowest 32 atoms are held. The clean slab was relaxed in each semilocal method, also from one random shake, which found nothing lower by over 0.02 eV. No other reconstruction was tried, whatever the real face does.", "method": {"r²SCAN+rVV10": "Plane-wave PAW in the DFT code, with a cutoff of 450 eV (the middle of a smooth one), 3 × 3 k-points centred on Γ, Gaussian smearing of 0.15 eV extrapolated to zero, and a dipole correction. Spin is collinear, with a free moment. Each site and saddle is converged to 0.03 eV/Å on DFT's own forces, and each saddle's DFT curvature along its path is negative or nearly zero, unless a doubt says otherwise. Forces had an SCF tolerance of 1e-6 eV an atom, which is looser than the default. Each energy had the default, and the program's search for lower electronic states.", "PBEsol": "Converged in the same way at its own lattice constant (-0.6%), with a cutoff of 420 eV. Its points began at r²SCAN+rVV10's, and it had no search of its own for other sites or paths.", "RPBE": "Converged in the same way at its own lattice constant (+3.3%), with a cutoff of 420 eV. Its points began at r²SCAN+rVV10's, and it had no search of its own for other sites or paths.", "search": "The learned potential PET-MAD-S v1.6.0 and then PET-OMat-S v1.0.0, corrected to this case's 15 r²SCAN+rVV10 points, proposed the structures. From 6 unlike places it found 2 sites and traced 1 path between sites, and 4 exchanges with one surface atom, of which DFT followed the lowest if it came within about 0.6 eV of the hops. Every energy here is DFT's, but which sites a saddle joins, and the stability of each point in other directions, rest on that corrected potential. An exchange that DFT didn't follow can still end far below the adatom's lowest site.", "left_out": "The energies have no zero-point or thermal part, and no spin–orbit coupling. The cell is neutral, and the surface has no defects but those named."}, "known_errors": ["Against 87 measured barriers on flat faces, mostly of metals, r²SCAN+rVV10's median error is 26% (0.08 eV), more often too high than too low, which misses our mark of 20%. Between cases that share an adatom or a substrate and differ by over 0.1 eV, it has the right order in 169 of 186 pairs, with a mean error of 47% of the mean difference. The measurements have errors too, and those of different laboratories sometimes differ severalfold. On the 67 that all three have, the median errors are 25% in r²SCAN+rVV10, 26% in PBEsol and 19% in RPBE.", "Against 26 measured adsorption energies of metal atoms, nearly all on metals, r²SCAN+rVV10's median error is 26% (0.53 eV; always guessing the measured median gives 15%), and it binds too strongly in 21. That misses our mark of 10%.", "A harder search from other starts, begun on another potential, was made for 24 random cases of this sort. It changed none of 31 barriers by over 0.03 eV, and 2 more had a value in only one of the searches. Rearranged structures are only met by chance, and it met one over 0.1 eV below the usual search's lowest in 1 of those cases. In one its lowest site was 1.6 eV (20%) higher.", "In 15 random cases on flat metals, two more layers with a finer k-mesh and more vacuum changed barriers by a mean of 0.01 eV (2% of their mean size) and at most 0.03 eV, and adsorption energies by a mean of 0.04 eV (1% or less of their mean size) and at most 0.14 eV. In 1 case the larger cell gave no barrier. In one more the two cells' lowest sites were unlike structures, 2.8 eV apart.", "In 11 random cases on flat metals, a wider cell changed barriers by a mean of 0.01 eV (3% of their mean size) and at most 0.07 eV, and adsorption energies by a mean of 0.04 eV (1% of their mean size) and at most 0.11 eV. In one more the two cells' lowest sites were unlike structures, 1.1 eV apart."], "meanings": "An adsorption energy is from the clean slab and the free atom, and is negative where the atom binds. A barrier for hopping is the highest saddle on the lowest route that was found from the adatom's lowest site to a copy of it, less that site's energy. A structure counts as rearranged, and not as a site, if an atom of the slab has left its place, or if the adatom lies over 2 Å below where it would touch the slab from above (by covalent radii).", "energies_eV": {"barrier for hopping, in the easiest direction": {"r²SCAN+rVV10": 0.037, "PBEsol": 0.033, "RPBE": 0.026}, "adsorption energy": {"r²SCAN+rVV10": -2.347, "PBEsol": -2.745, "RPBE": -1.851}}, "agreement_between_methods": ["The barrier for hopping spans 0.011 eV among these 3 methods, or 34% of their mean size.", "The adsorption energy spans 0.894 eV among these 3 methods, or 39% of their mean size.", "They agree on the sign of each energy that more than one of them gives."], "rates_per_second": {"about": "At 25, 100, 250 and 400 °C, for crossing one copy of that saddle from the site that its barrier counts from, by transition-state theory with no tunnelling or recrossing. Every method takes r²SCAN+rVV10's prefactors, which treat the adatom alone, on a held slab, as a quantum harmonic oscillator. The prefactors haven't been checked against measurements, and an error of 0.1 eV in a barrier changes a rate 49-fold at 25 °C and 5.6-fold at 400 °C.", "hopping, in the easiest direction": {"prefactor": "1.1e12, 1.1e12, 1.1e12, 1.1e12 (from vibrations of 1.4, 1.4 and 2.9 THz at the site, and 1.9 and 2.9 THz across the saddle)", "note": "The barrier is under 3 kT from 25 °C in r²SCAN+rVV10, PBEsol and RPBE. The motion is then no longer by separate hops, and the rate is only a scale.", "r²SCAN+rVV10": "2.5e11, 3.3e11, 4.6e11, 5.6e11", "PBEsol": "2.9e11, 3.8e11, 5.1e11, 5.9e11", "RPBE": "3.8e11, 4.7e11, 5.9e11, 6.7e11", "fastest_over_slowest": "1.5, 1.4, 1.3, 1.2"}}, "routes_in_r²SCAN+rVV10": {"barrier for hopping, in the easiest direction": "Routes of this height span the whole plane. On the corrected potential one of them has 2 moves, of 1.7 and 1.7 Å, and advances by (-1.4, -2.5) Å."}, "sites_and_saddles_in_r²SCAN+rVV10": {"lowest site": {"place": "an fcc hollow (above no atom of the second layer)", "nearest_neighbours_A": "3 Ag at 2.75", "height_over_the_clean_slab's_outermost_atom_A": 2.11, "most_displaced_atom_of_the_slab": "Ag, by 0.07 Å", "adatom's_Bader_charge_e": 0.25, "adatom's_Hirshfeld_moment_muB": 4.37, "cell's_moment_muB": 5.09, "change_in_the_work_function_eV": -0.35, "atoms_around_the_adatom_A": "W 0.00 0.00 0.00; Ag 0.00 1.72 -2.15; Ag -1.49 -0.87 -2.15; Ag 1.49 -0.87 -2.14; Ag -2.87 1.65 -2.09; Ag 2.88 1.65 -2.09; Ag 0.00 -3.33 -2.09"}, "saddle of the hop": {"energy_over_the_lowest_site_eV": 0.037, "place": "a bridge", "nearest_neighbours_A": "2 Ag at 2.69, 1 Ag at 3.03, 1 Ag at 3.21", "height_over_the_clean_slab's_outermost_atom_A": 2.08, "most_displaced_atom_of_the_slab": "Ag, by 0.16 Å", "adatom's_Bader_charge_e": 0.24, "adatom's_Hirshfeld_moment_muB": 4.35, "cell's_moment_muB": 5.08, "change_in_the_work_function_eV": -0.34, "adatom's_rough_share_of_the_motion_along_the_path": 0.95, "atoms_around_the_adatom_A": "W 0.00 0.00 0.00; Ag 0.89 1.29 -2.19; Ag -0.67 -1.42 -2.19; Ag -1.99 1.15 -1.98; Ag 2.19 -1.26 -1.98; Ag -3.52 -1.32 -2.08; Ag -0.62 3.71 -2.08"}, "other site 1": {"energy_over_the_lowest_site_eV": 0.015, "place": "an hcp hollow (above an atom of the second layer)", "nearest_neighbours_A": "3 Ag at 2.76", "height_over_the_clean_slab's_outermost_atom_A": 2.13, "most_displaced_atom_of_the_slab": "Ag, by 0.06 Å", "adatom's_Bader_charge_e": 0.24, "adatom's_Hirshfeld_moment_muB": 4.38, "cell's_moment_muB": 5.09, "change_in_the_work_function_eV": -0.35, "atoms_around_the_adatom_A": "W 0.00 0.00 0.00; Ag 1.49 0.86 -2.16; Ag -1.49 0.86 -2.16; Ag 0.00 -1.72 -2.16; Ag 0.00 3.31 -2.10; Ag 2.87 -1.66 -2.10; Ag -2.88 -1.66 -2.10"}}, "clean_surface": {"work_function_eV": {"r²SCAN+rVV10": 4.53, "PBEsol": 4.61, "RPBE": 4.25}, "top_layer's_d_band_centre_from_the_Fermi_level_eV": {"r²SCAN+rVV10": {"Ag": -4.45}}}, "free_atom": {"moment_muB": {"r²SCAN+rVV10": 6.0, "PBEsol": 6.0, "RPBE": 6.0}, "note": "Each is that method's lowest state, while the real atom has 4 unpaired electrons (by ASE's table)."}, "run_times": ["r²SCAN+rVV10 relaxation of a bulk metal in the DFT code (1 atoms): 8 s on 8 vCPUs (AMD EPYC).", "r²SCAN+rVV10 relaxation of a clean slab (64 atoms): 305 s on 16 vCPUs (AMD EPYC).", "search for sites and paths on the learned potential PET-MAD-S v1.6.0 (65 atoms): 198 s on 8 vCPUs (Intel Xeon).", "r²SCAN+rVV10 single points that steer the search in the DFT code, 6 runs (65 atoms): 129 to 328 s each on 16 vCPUs (AMD EPYC, AMD EPYC 9755, Intel Xeon, Intel Xeon 6975P-C).", "search for sites and paths on the learned potential PET-OMat-S v1.0.0, corrected to the DFT points so far, 3 runs (65 atoms): 64 to 303 s each on 8 vCPUs (AMD EPYC).", "r²SCAN+rVV10 points that settle a minimum, and its search for lower states, in the DFT code, 2 runs (65 atoms): 362 to 503 s each on 16 vCPUs (Intel Xeon, Intel Xeon 6975P-C).", "r²SCAN+rVV10 points that settle a saddle, and its search for lower states, in the DFT code (65 atoms): 1,287 s on 16 vCPUs (Intel Xeon).", "r²SCAN+rVV10 single point of a clean slab, with the search for lower states, in the DFT code (64 atoms): 282 s on 16 vCPUs (AMD EPYC).", "r²SCAN+rVV10 states of a free atom in the DFT code (1 atoms): 31 s on 8 vCPUs (AMD EPYC).", "r²SCAN+rVV10 single points for the adatom's vibrations in the DFT code, 2 runs (65 atoms): 946 to 1,154 s each on 16 vCPUs (AMD EPYC 9755, Intel Xeon).", "PBEsol relaxation of a bulk metal in the DFT code (1 atoms): 8 s on 8 vCPUs (AMD EPYC).", "PBEsol relaxation of a clean slab, 2 runs (64 atoms): 17 to 150 s each on 16 vCPUs (AMD EPYC).", "PBEsol single point of a clean slab, with the search for lower states, in the DFT code (64 atoms): 175 s on 16 vCPUs (AMD EPYC).", "PBEsol states of a free atom in the DFT code (1 atoms): 13 s on 8 vCPUs (AMD EPYC).", "PBEsol points that settle a minimum, and its search for lower states, in the DFT code, 2 runs (65 atoms): 221 to 656 s each on 16 vCPUs (AMD EPYC, Intel Xeon).", "PBEsol points that settle a saddle, and its search for lower states, in the DFT code (65 atoms): 591 s on 16 vCPUs (Intel Xeon).", "RPBE relaxation of a bulk metal in the DFT code (1 atoms): 8 s on 8 vCPUs (AMD EPYC).", "RPBE relaxation of a clean slab, 2 runs (64 atoms): 17 to 169 s each on 16 vCPUs (AMD EPYC).", "RPBE single point of a clean slab, with the search for lower states, in the DFT code (64 atoms): 179 s on 16 vCPUs (AMD EPYC).", "RPBE states of a free atom in the DFT code (1 atoms): 13 s on 8 vCPUs (AMD EPYC).", "RPBE points that settle a minimum, and its search for lower states, in the DFT code, 2 runs (65 atoms): 245 to 270 s each on 16 vCPUs (Intel Xeon).", "RPBE points that settle a saddle, and its search for lower states, in the DFT code (65 atoms): 467 s on 16 vCPUs (Intel Xeon)."]}